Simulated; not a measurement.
{"formula": "EuPtGa", "space_group": "Pnma", "property": "orbital make-up of the electronic states", "method": {"name": "r²SCAN, with Löwdin's projections of the states", "program": "our DFT code", "known_error": "In our tests on 61 crystals, our DFT code and VASP agreed within 0.05 eV on a centre and 1 point on a share nine times in ten, but another choice of orbitals often changes a share by 10 to 60% of itself, and typically moves a centre by 0.1 eV, or by 0.3 for an early metal's d and 0.7 for a metal's p."}, "notes": ["Our DFT code projects the states on free atoms' orbitals, made orthogonal by Löwdin's method, and our own script averages over energy, so counts and shares are approximate.", "A shell's centre is the mean energy of the middle 80% of its filled states, over all its element's atoms, and its marks are the means around their 10% and 90% points. Its count includes its share of the bonds, so a formally empty shell has one too.", "Energies are from the Fermi level, and states are counted down to −12 eV, or −17 for Eu 5d, Ga 4s and Ga 4p. A shell may have gaps between its marks, so its centre is a mean and needn't be a level. Weight in a distant band can pull a mark far out, and the centre too.", "Densities of states are of both spins, and are converged to about 5%, except beside narrow peaks and in dips. Those at the Fermi level are averaged over about 0.1 eV, so beside a steep edge they take in its tail.", "The rest of the states lies in shells that aren't named, such as most elements' outer s, or in no orbital, as between the atoms. Most metals' empty p shells aren't projected on, so their neighbours' counts and shares take in part of that weight.", "The d shell of Eu is wide enough to take in part of the neighbours' states, so its weight in the filled states and at the Fermi level can be too high.", "These states are calculated without spin–orbit coupling, which would split Eu 4f and Pt 5d.", "The remaining notes are on the crystal's structure and ground state.", "r²SCAN puts Eu's filled 4f levels too high, which narrows the gap of a compound of divalent Eu or closes it, and its volume can be 5% too small. It also binds trivalent Eu too weakly, by about 0.6 eV for each Eu atom beyond its usual error, in our test against measurement.", "r²SCAN can choose the wrong magnetic order in a metal."], "structure": {"cell": {"a": 7.208, "b": 4.475, "c": 7.716}, "sites": [["Eu", "4c", 0.0169, 0.25, 0.1891], ["Pt", "4c", 0.2933, 0.25, 0.8962], ["Ga", "4c", 0.1624, 0.25, 0.5748]], "relaxed_in": "r²SCAN", "starting_structure": "a calculated one from the Materials Project"}, "values": {"filled_shells": {"Eu 5d": {"electrons_per_atom": 1.8, "centre_eV": -3.12, "lower_mark_eV": -7.1, "upper_mark_eV": -0.3}, "Eu 4f": {"electrons_per_atom": 6.8, "centre_eV": -0.39, "lower_mark_eV": -0.6, "upper_mark_eV": -0.2}, "Pt 5d": {"electrons_per_atom": 9.0, "centre_eV": -3.38, "lower_mark_eV": -4.5, "upper_mark_eV": -2.3}, "Ga 4s": {"electrons_per_atom": 1.1, "centre_eV": -6.52, "lower_mark_eV": -8.3, "upper_mark_eV": -1.7}, "Ga 4p": {"electrons_per_atom": 2.0, "centre_eV": -2.87, "lower_mark_eV": -5.3, "upper_mark_eV": -0.3}}, "states_at_the_fermi_level_per_eV_per_atom": 0.98, "mean_states_per_eV_per_atom_in_ranges_from_the_fermi_level": {"−1.5 to 0 eV": 1.88, "−0.3 to 0 eV": 1.83, "0 to 0.3 eV": 0.68, "0 to 1.5 eV": 0.53}, "shares_at_the_fermi_level_percent": {"Eu 4f": 34, "Ga 4p": 27, "Eu 5d": 22, "Pt 5d": 10, "Ga 4s": 2, "the rest": 6}, "states_at_the_fermi_level_per_eV_per_atom_of_its_element": {"Eu 5d": 0.64, "Eu 4f": 1.0, "Pt 5d": 0.3, "Ga 4s": 0.049, "Ga 4p": 0.81}}, "ground_state": {"method": "r²SCAN", "program": "our DFT code", "energy_above_hull_meV_per_atom": 0, "magnetic_order": "antiferromagnetic"}, "repeats": [{"of": "the analysis of the shells", "report": ["Our own script projected VASP's r²SCAN states of our DFT code's structure on free atoms' orbitals, made orthogonal by Löwdin's method, so counts and shares are approximate.", "Filled states per atom, of the shells that this analysis covers, with their centre, and in brackets their mean energies around the 10% and the 90% mark: Eu 5d, 1.8 electrons at −3.08 eV (−7.05 to −0.34); Eu 4f, 6.8 electrons at −0.38 eV (−0.57 to −0.23); Pt 5d, 9.0 electrons at −3.38 eV (−4.46 to −2.25); Ga 4s, 1.1 electrons at −6.53 eV (−8.31 to −1.73); Ga 4p, 2.0 electrons at −2.86 eV (−5.35 to −0.32).", "Energies are from the Fermi level, and states are counted down to −12 eV, or −17 for Eu 5d, Ga 4s and Ga 4p. A shell may have gaps between its marks, and a little weight in a distant band can pull either one far out. The d shell of Eu is wide enough to take in part of its neighbours' states, so its count can be too high."]}, {"of": "the analysis of the Fermi level", "report": ["Our own script projected VASP's r²SCAN states of our DFT code's structure on free atoms' orbitals, made orthogonal by Löwdin's method, so counts and shares are approximate.", "States at the Fermi level, per eV and per atom of each element: Eu 5d 0.643, Eu 4f 1.100, Pt 5d 0.297, Ga 4s 0.048 and Ga 4p 0.803. So the states there are 21% Eu 5d, 36% Eu 4f, 10% Pt 5d, 2% Ga 4s, 26% Ga 4p and 5% in other orbitals. The d shell of Eu is wide enough to take in part of its neighbours' states, so its share can be too high.", "All the states, of both spins, per eV and atom: 1.016 at the Fermi level. Below it they average 2.014 over 0.3 eV and 1.882 over 1.5 eV, and above it 0.692 and 0.535.", "Within 1.5 eV of the Fermi level, and averaged over about 0.1 eV, that density is highest (7.72) at −0.40 eV, and stays above half of that from −0.53 to −0.23 eV. It is lowest (0.26) at −1.30 eV."]}], "notes_on_the_results": {"notes": ["Within 1.5 eV of the Fermi level the density of states, per eV and atom and averaged over about 0.1 eV, is highest (7.95) at −0.40 eV. It stays above half of that from −0.53 to −0.28 eV. Within 1.5 eV of the Fermi level it is lowest (0.26) at −1.30 eV."]}, "run_times": {"this_property": ["Our DFT code, r²SCAN single point with density of states (24 atoms, 100 k-points, 648-point k-mesh for the density of states, spin-polarised): 5.1 min on 16 vCPUs (AMD EPYC)."]}}